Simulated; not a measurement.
{"formula": "Ce3Pd4Si4", "space_group": "Immm", "property": "a calculation that gave no result", "of": {"calculation": "a sum over the Fermi surface"}, "method": {"name": "a sum over the Fermi surface, for the crystal as relaxed in r²SCAN", "program": "dft"}, "notes": ["The remaining notes are on the crystal's structure and ground state.", "r²SCAN leaves the 4f electron of trivalent Ce at the Fermi level, which can make an insulator a metal. A partly filled 4f shell has several states in r²SCAN, and a calculation can end in one that is up to 0.1 eV per atom above the lowest.", "r²SCAN can give a metal moments that are too large, or that the real one lacks, and can choose the wrong order."], "structure": {"cell": {"a": 4.174, "b": 4.253, "c": 24.52}, "sites": [["Ce", "2a", 0, 0, 0], ["Ce", "4j", 0.5, 0, 0.3535], ["Pd", "4i", 0, 0, 0.2488], ["Pd", "4j", 0.5, 0, 0.0981], ["Si", "4i", 0, 0, 0.4513], ["Si", "4j", 0.5, 0, 0.1974]], "relaxed_in": "r²SCAN", "starting_structure": "a calculated one from the Materials Project"}, "ground_state": {"method": "r²SCAN", "program": "dft", "energy_above_hull_meV_per_atom": 0, "magnetic_order": "antiferromagnetic"}, "notes_on_the_results": {"notes": ["It was stopped before it finished."]}, "run_times": {"this_calculation": ["r²SCAN single point with band energies, with its SCF unconverged, 48 runs (22 atoms, 196 k-points, spin-polarised): from 24 min (bands at 345 k-points) to 56 min (bands at 351 k-points) on 16 vCPUs (AMD EPYC), summing to 28 h.", "r²SCAN single point with band energies, 30 runs (22 atoms, 196 k-points, spin-polarised): from 18 min (bands at 323 k-points) to 49 min (bands at 85 k-points) on 32 vCPUs, summing to 15 h.", "BoltzTraP2, band interpolation and Boltzmann transport, 4 runs (22 atoms, 28 bands): from 5 s (253 irreducible k-points) to 26 s (1,938 irreducible k-points) on 4 vCPUs, summing to 48 s.", "BoltzTraP2, band interpolation and Boltzmann transport (22 atoms, 28 bands, 5,620 irreducible k-points): 2.0 min on 32 vCPUs (AMD EPYC).", "Together these used 943 vCPU-hours."]}}